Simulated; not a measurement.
{"subject": "Diffusion of one Ni adatom on Ir(111) under 1.5% of biaxial tension", "series": ["Adatoms on Ir(111) under 1.5% of biaxial tension, in which the adatom changes", "Ni adatoms on Ir(111), under strain, in which the biaxial strain changes"], "substrate": "The cell has Ir₆₄ and one adatom, in 11.01 × 11.01 Å at 60°, and is 22.1 Å high. It was cut from the fcc crystal (a = 3.834 Å in r²SCAN+rVV10), with close-packed rows along x, and its lowest 32 atoms are held. The clean slab was relaxed in each semilocal method, also from one random shake, which found nothing lower by over 0.02 eV. No other reconstruction was tried, whatever the real face does.", "method": {"r²SCAN+rVV10": "Plane-wave PAW in the DFT code, with a cutoff of 570 eV (the middle of a smooth one), 3 × 3 k-points centred on Γ, Gaussian smearing of 0.15 eV extrapolated to zero, and a dipole correction. Spin is collinear, with a free moment. Each site and saddle is converged to 0.03 eV/Å on DFT's own forces, and each saddle's DFT curvature along its path is negative or nearly zero, unless a doubt says otherwise. Forces had an SCF tolerance of 1e-6 eV an atom, which is looser than the default. Each energy had the default, and the program's search for lower electronic states.", "PBEsol": "Converged in the same way at its own lattice constant (-0.1%), with a cutoff of 420 eV. Its points began at r²SCAN+rVV10's, and it had no search of its own for other sites or paths.", "RPBE": "Converged in the same way at its own lattice constant (+1.4%), with a cutoff of 420 eV. Its points began at r²SCAN+rVV10's, and it had no search of its own for other sites or paths.", "search": "The learned potential PET-OMat-S v1.0.0, corrected to this case's 11 r²SCAN+rVV10 points, proposed the structures. From 6 unlike places it found 2 sites and traced 2 paths between sites, and 4 exchanges with one surface atom, of which DFT followed the lowest if it came within about 0.6 eV of the hops. Every energy here is DFT's, but which sites a saddle joins, and the stability of each point in other directions, rest on that corrected potential. An exchange that DFT didn't follow can still end far below the adatom's lowest site.", "left_out": "The energies have no zero-point or thermal part, and no spin–orbit coupling. The cell is neutral, and the surface has no defects but those named."}, "known_errors": ["No measurement on a strained, capped, alloyed or partly covered metal was compared. Against 87 measured barriers on flat faces, mostly of metals, r²SCAN+rVV10's median error is 26% (0.08 eV), more often too high than too low, which misses our mark of 20%. Between cases that share an adatom or a substrate and differ by over 0.1 eV, it has the right order in 169 of 186 pairs, with a mean error of 47% of the mean difference. The measurements have errors too, and those of different laboratories sometimes differ severalfold. On the 67 that all three have, the median errors are 25% in r²SCAN+rVV10, 26% in PBEsol and 19% in RPBE.", "Against 26 measured adsorption energies of metal atoms, nearly all on metals, r²SCAN+rVV10's median error is 26% (0.53 eV; always guessing the measured median gives 15%), and it binds too strongly in 21. That misses our mark of 10%.", "A harder search from other starts, begun on another potential, was made for 24 random cases of this sort. It changed none of 31 barriers by over 0.03 eV, and 2 more had a value in only one of the searches. Rearranged structures are only met by chance, and it met one over 0.1 eV below the usual search's lowest in 1 of those cases. In one its lowest site was 1.6 eV (20%) higher.", "In 15 random cases on flat metals, two more layers with a finer k-mesh and more vacuum changed barriers by a mean of 0.01 eV (2% of their mean size) and at most 0.03 eV, and adsorption energies by a mean of 0.04 eV (1% or less of their mean size) and at most 0.14 eV. In 1 case the larger cell gave no barrier. In one more the two cells' lowest sites were unlike structures, 2.8 eV apart.", "In 11 random cases on flat metals, a wider cell changed barriers by a mean of 0.01 eV (3% of their mean size) and at most 0.07 eV, and adsorption energies by a mean of 0.04 eV (1% of their mean size) and at most 0.11 eV. In one more the two cells' lowest sites were unlike structures, 1.1 eV apart."], "meanings": "An adsorption energy is from the clean slab and the free atom, and is negative where the atom binds. A barrier for hopping is the highest saddle on the lowest route that was found from the adatom's lowest site to a copy of it, less that site's energy. A structure counts as rearranged, and not as a site, if an atom of the slab has left its place, or if the adatom lies over 2 Å below where it would touch the slab from above (by covalent radii).", "doubts": ["Some of these results are doubtful; see the notes after them."], "energies_eV": {"barrier for hopping, in the easiest direction": {"r²SCAN+rVV10": 0.297, "PBEsol": 0.27, "RPBE": 0.235}, "adsorption energy": {"r²SCAN+rVV10": -4.152, "PBEsol": -4.709, "RPBE": -3.589}}, "agreement_between_methods": ["The barrier for hopping spans 0.062 eV among these 3 methods, or 23% of their mean size.", "The adsorption energy spans 1.120 eV among these 3 methods, or 27% of their mean size.", "They agree on the sign of each energy that more than one of them gives."], "rates_per_second": {"about": "At 25, 100, 250 and 400 °C, for crossing one copy of that saddle from the site that its barrier counts from, by transition-state theory with no tunnelling or recrossing. Every method takes r²SCAN+rVV10's prefactors, which treat the adatom alone, on a held slab, as a quantum harmonic oscillator. The prefactors haven't been checked against measurements, and an error of 0.1 eV in a barrier changes a rate 49-fold at 25 °C and 5.6-fold at 400 °C.", "hopping, in the easiest direction": {"prefactor": "3.3e12, 3.3e12, 3.2e12, 3.2e12 (from vibrations of 4.0, 4.0 and 6.3 THz at the site, and 4.8 and 6.4 THz across the saddle)", "r²SCAN+rVV10": "3.1e7, 3.2e8, 4.5e9, 1.9e10", "PBEsol": "8.9e7, 7.3e8, 8.1e9, 3.1e10", "RPBE": "3.5e8, 2.2e9, 1.8e10, 5.6e10", "fastest_over_slowest": "11, 6.9, 4, 2.9"}}, "routes_in_r²SCAN+rVV10": {"barrier for hopping, in the easiest direction": "Routes of this height span the whole plane. On the corrected potential one of them has 2 moves, of 1.6 and 1.6 Å, and advances by (1.4, -2.4) Å."}, "sites_and_saddles_in_r²SCAN+rVV10": {"lowest site": {"place": "an hcp hollow (above an atom of the second layer)", "nearest_neighbours_A": "3 Ir at 2.41", "height_over_the_clean_slab's_outermost_atom_A": 1.76, "most_displaced_atom_of_the_slab": "Ir, by 0.10 Å", "adatom's_Bader_charge_e": 0.34, "adatom's_Hirshfeld_moment_muB": 1.04, "cell's_moment_muB": 1.14, "change_in_the_work_function_eV": -0.47, "atoms_around_the_adatom_A": "Ni 0.00 0.00 0.00; Ir -1.46 0.84 -1.73; Ir 1.46 0.84 -1.73; Ir 0.00 -1.69 -1.73; Ir 0.00 3.19 -1.76; Ir -2.76 -1.60 -1.76; Ir 2.76 -1.60 -1.76; Ir 0.00 0.00 -3.89"}, "saddle of the hop": {"energy_over_the_lowest_site_eV": 0.297, "place": "a bridge", "nearest_neighbours_A": "2 Ir at 2.36", "height_over_the_clean_slab's_outermost_atom_A": 1.85, "most_displaced_atom_of_the_slab": "Ir, by 0.10 Å", "adatom's_Bader_charge_e": 0.35, "adatom's_Hirshfeld_moment_muB": 1.02, "cell's_moment_muB": 1.21, "change_in_the_work_function_eV": -0.52, "adatom's_rough_share_of_the_motion_along_the_path": 0.95, "atoms_around_the_adatom_A": "Ni 0.00 0.00 0.00; Ir 0.74 1.28 -1.84; Ir -0.73 -1.28 -1.84; Ir 2.03 -1.17 -1.81; Ir -2.07 1.20 -1.81; Ir -0.70 0.40 -3.99; Ir 3.45 1.20 -1.85; Ir 0.68 -3.59 -1.85; Ir -3.47 -1.19 -1.85; Ir -0.70 3.60 -1.85"}, "other site 1": {"energy_over_the_lowest_site_eV": 0.064, "place": "an fcc hollow (above no atom of the second layer)", "nearest_neighbours_A": "3 Ir at 2.44", "height_over_the_clean_slab's_outermost_atom_A": 1.85, "most_displaced_atom_of_the_slab": "Ir, by 0.06 Å", "adatom's_Bader_charge_e": 0.35, "adatom's_Hirshfeld_moment_muB": 0.99, "cell's_moment_muB": 1.39, "change_in_the_work_function_eV": -0.54, "atoms_around_the_adatom_A": "Ni 0.00 0.00 0.00; Ir 0.00 1.63 -1.81; Ir -1.41 -0.82 -1.81; Ir 1.41 -0.82 -1.81; Ir -2.77 1.60 -1.84; Ir 2.77 1.60 -1.84; Ir 0.00 -3.19 -1.84"}}, "clean_surface": {"work_function_eV": {"r²SCAN+rVV10": 5.58, "PBEsol": 5.57, "RPBE": 5.31}, "top_layer's_d_band_centre_from_the_Fermi_level_eV": {"r²SCAN+rVV10": {"Ir": -2.21}}}, "free_atom": {"moment_muB": {"r²SCAN+rVV10": 2.0, "PBEsol": 2.0, "RPBE": 2.0}}, "notes_on_the_results": {"doubts": ["For the clean slab, the program warned in r²SCAN+rVV10 that it couldn't rule out a lower magnetic state.", "The methods give the adatom unlike spins at its lowest site, with 1.0 μB in r²SCAN+rVV10, 0.0 μB in PBEsol and 0.3 μB in RPBE."]}, "run_times": ["r²SCAN+rVV10 relaxation of a bulk metal in the DFT code (1 atoms): 12 s on 8 vCPUs (AMD EPYC).", "r²SCAN+rVV10 relaxation of a clean slab (64 atoms): 1,209 s on 16 vCPUs (AMD EPYC).", "search for sites and paths on the learned potential PET-OMat-S v1.0.0 (65 atoms): 92 s on 8 vCPUs (AMD EPYC).", "r²SCAN+rVV10 single points that steer the search in the DFT code, 2 runs (65 atoms): 18 s each on one H100.", "search for sites and paths on the learned potential PET-OMat-S v1.0.0, corrected to the DFT points so far, 2 runs (65 atoms): 86 to 123 s each on 8 vCPUs (AMD EPYC, Intel Xeon).", "r²SCAN+rVV10 points that settle a minimum, and its search for lower states, in the DFT code, 2 runs (65 atoms): 56 to 59 s each on one H100.", "r²SCAN+rVV10 points that settle a saddle, and its search for lower states, in the DFT code (65 atoms): 65 s on one H100.", "r²SCAN+rVV10 single point of a clean slab, with the search for lower states, in the DFT code (64 atoms): 2,660 s on 16 vCPUs (AMD EPYC).", "r²SCAN+rVV10 states of a free atom in the DFT code (1 atoms): 123 s on 8 vCPUs (AMD EPYC).", "r²SCAN+rVV10 single points for the adatom's vibrations in the DFT code, 2 runs (65 atoms): 36 to 47 s each on one H100.", "PBEsol relaxation of a bulk metal in the DFT code (1 atoms): 8 s on 8 vCPUs (AMD EPYC).", "PBEsol relaxation of a clean slab, 2 runs (64 atoms): 33 to 259 s each on 16 vCPUs (AMD EPYC, Intel Xeon).", "PBEsol single point of a clean slab, with the search for lower states, in the DFT code (64 atoms): 308 s on 16 vCPUs (AMD EPYC).", "PBEsol states of a free atom in the DFT code (1 atoms): 58 s on 8 vCPUs (AMD EPYC).", "PBEsol points that settle a minimum, and its search for lower states, in the DFT code, 2 runs (65 atoms): 34 to 37 s each on one H100.", "PBEsol points that settle a saddle, and its search for lower states, in the DFT code (65 atoms): 41 s on one H100.", "RPBE relaxation of a bulk metal in the DFT code (1 atoms): 9 s on 8 vCPUs (AMD EPYC).", "RPBE relaxation of a clean slab, 2 runs (64 atoms): 30 to 419 s each on 16 vCPUs (AMD EPYC).", "RPBE single point of a clean slab, with the search for lower states, in the DFT code (64 atoms): 255 s on 16 vCPUs (AMD EPYC).", "RPBE states of a free atom in the DFT code (1 atoms): 18 s on 8 vCPUs (AMD EPYC).", "RPBE points that settle a minimum, and its search for lower states, in the DFT code, 2 runs (65 atoms): 32 to 36 s each on one H100.", "RPBE points that settle a saddle, and its search for lower states, in the DFT code (65 atoms): 52 s on one H100."]}